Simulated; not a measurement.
{"formula": "Zr6RuZn", "space_group": "I4/mmm", "property": "relaxed structure and formation energy", "method": {"name": "r²SCAN", "program": "dft", "known_error": "On alloys and other crystals with few anions or none in our tests, it missed measured formation enthalpies by 0.05 eV per atom and volumes by 1.5% on average. Its competing phases and elements may have used any of our builds. Put on one zero, their energies agreed within 0.13 meV per atom in nine of ten, but about one magnetic run in fifty ended in another state."}, "notes": ["A learned potential took the relaxation's first steps, and DFT finished it. No distortion of lower symmetry was looked for, except any that an order of spins or orbitals brings, so the crystal may be unstable against one.", "The hull is built from a list of measured and predicted phases of these elements, in the same method. Most of those were relaxed by a learned potential and then loosely by DFT, which in a few left the potential's cell as it was.", "In our tests the cohesive energies of 22 transition metals missed by 0.4 eV per atom on average, and a compound carries its elements' errors in proportion.", "The states at the Fermi level are averaged over about 0.1 eV.", "A label such as Zr1 counts that element's sites, in the structure's order.", "The formation energy is relative to ω-Zr (lower in r²SCAN than its usual form), hcp Ru and hcp Zn.", "Our list of phases has no other structure of this formula, so none was compared."], "structure": {"cell": {"a": 4.635, "c": 15.257}, "sites": [["Zr", "4e", 0, 0, 0.2499], ["Zr", "8g", 0, 0.5, 0.1096], ["Ru", "2a", 0, 0, 0], ["Zn", "2b", 0, 0, 0.5]], "relaxed_in": "r²SCAN", "before_relaxation": {"source": "a calculated one from the Alexandria database", "space_group": "I4/mmm", "cell": {"a": 4.647, "c": 15.293}, "sites": [["Zr", "4e", 0, 0, 0.2499], ["Zr", "8g", 0, 0.5, 0.1105], ["Ru", "2a", 0, 0, 0], ["Zn", "2b", 0, 0, 0.5]]}}, "values": {"formation_energy_eV_per_atom": -0.216, "energy_above_hull_meV_per_atom": 45, "cohesive_energy_eV_per_atom": 5.45, "band_gap_eV": 0.0, "states_at_fermi_level_per_eV_per_atom": 0.71, "unenhanced_sommerfeld_coefficient_mJ_per_K2_per_mol_of_atoms": 1.67, "density_g_per_cm3": 7.23, "volume_Å3_per_atom": 20.49, "magnetic_order": "none", "dimensions_of_bonding": 3, "is_polar": false, "nearest_neighbours_Å": {"Zr–Ru": 2.86, "Zr–Zn": 2.86, "Zr–Zr": 3.15}, "neighbours": {"Zr1": "12 Zr (4 at 3.15, 4 at 3.16 and 4 at 3.28 Å) [cuboctahedron]", "Zr2": "2 Ru at 2.86 Å, 2 Zn at 2.86 Å and 9 Zr at 3.15 to 3.35 Å", "Ru": "8 Zr at 2.86 Å and 4 Zn at 3.28 Å", "Zn": "8 Zr at 2.86 Å and 4 Ru at 3.28 Å [distorted cuboctahedron]"}, "lowest_mixture_of_other_formulas": [{"formula": "Zr", "share_of_atoms": 0.5}, {"formula": "ZrRu", "space_group": "Pm-3m", "share_of_atoms": 0.25, "formation_energy_eV_per_atom": -0.72, "structure_is_from": "the Materials Project"}, {"formula": "ZrZn", "space_group": "Pm-3m", "share_of_atoms": 0.25, "formation_energy_eV_per_atom": -0.322, "structure_is_from": "the Materials Project"}], "energy_above_that_mixture_meV_per_atom": 45}, "notes_on_the_results": {"notes": ["No lower state came from starting with parallel or opposed spins."]}, "run_times": {"relaxation_and_ground_state": ["The learned potential PET-MAD, first guess at the structure, which DFT may not use (8 atoms): 15 s on 4 vCPUs (AMD EPYC).", "r²SCAN single point, 18 runs: from 7 s (8 atoms, 243 k-points, light settings) to 34 s (16 atoms, 128 k-points, spin-polarised, light settings) on 4 vCPUs (AMD EPYC), summing to 4.9 min.", "r²SCAN relaxation (8 atoms, 243 k-points, 5 steps): 15 s on 4 vCPUs (AMD EPYC).", "r²SCAN single point with band energies (8 atoms, 288 k-points, bands at 128 k-points): 19 s on 4 vCPUs (AMD EPYC).", "Together these used 23 vCPU-minutes."]}}